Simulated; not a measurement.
{"material": "amorphous Al₈₂Ta₁₈ oxide", "family": "amorphous high-κ oxides", "design": {"base": "Al", "second": "Ta", "second_percent": 18, "third": null, "third_percent": 0, "fourth": null, "fourth_percent": 0, "nitrogen": 0}, "nominal_atomic_percent": {"Al": 30.6, "O": 62.69, "Ta": 6.72}, "method": "The learned potential PET-MAD-S 1.6 cooled 6 melts of about 101 atoms (starting temperature 3300 to 3600 K) at 72 to 79 K/ps, with its pressure corrected to DFT's, to 45% of their starting temperature, and then to 300 K in a few ps. r²SCAN+rVV10 then relaxed each glass's atoms and volume at 0 K. Springs kept the hot anions from pairing. So fast a quench leaves more disorder than a real glass has, and the composition may really crystallise or unmix. VASP then calculated the cells in r²SCAN+rVV10 at one k-point, without spin. A cell counts as relaxed if no force is over 0.15 eV/Å. A learned potential proposes how the ions follow a strain or a field, and directions in which it slides are pinned. That can leave one cell's modulus a fifth too high. The moduli are Voigt's averages, an upper bound. Neighbours are counted within 1.32 times the cation's usual distance to its three nearest anions, and their means are over the cations. The mean bond length averages each kind of bond's median. The formation energy is from the elements' crystals and molecules, whose runs had their own cutoff and k-meshes, with no correction. The electrons' responses are plain r²SCAN's. The spectrum is of independent electrons on a finer mesh, with the empty bands raised by HSE06's shift. Tauc's line is fitted where α is 30,000 to 200,000 per cm, and no gap is given where it ends well below the cells' lowest transitions. The index is at 633 nm, from ε∞ in a finite field, with that spectrum's dispersion.", "check_against_measurements": {"summary": "Against measurements on dense films and bulk glasses of oxides and oxynitrides, this method's mean error, and its root-mean-square error in a change, were: density 1% low and 5% (45 cases); Young's modulus 18% low and 21% (29 cases); index 1% high and 3% (34 cases); dielectric constant κ 3% low and 37% (76 cases); Tauc gap 13% low and 23% (31 cases, and 1 with no value). Over amorphous materials of all sorts, they were 1% high and 2% for 50 bond lengths, and 1% high and 13% for 53 coordination numbers. No formation energy or thermal conductivity was compared.", "properties": {"density": {"bar": "met", "least_change_taken_as_resolved": "12%"}, "Young's modulus": {"bar": "missed, with an error in a change of 21% (23% among films), against a bar of 11% and 64% for predicting no change", "least_change_taken_as_resolved": "26%"}, "refractive index": {"bar": "missed, with an error in a change of 4.1% among films, against a bar of 3.5% and 19% for predicting no change", "least_change_taken_as_resolved": "7%"}, "dielectric constant κ": {"bar": "missed, with an error in a change of 37% (45% among films), against a bar of 15% and 90% for predicting no change", "least_change_taken_as_resolved": "57%"}, "Tauc gap": {"bar": "missed, with an error in a change of 23%, against a bar of 9% and 39% for predicting no change", "least_change_taken_as_resolved": "26%"}, "mean bond length": {"bar": "missed, with an error in a change of 2.7% among films, against a bar of 2% and 22% for predicting no change", "least_change_taken_as_resolved": "4%"}, "mean coordination number": {"bar": "missed, with an error in a change of 13% (15% among films), against a bar of 10% and 69% for predicting no change", "least_change_taken_as_resolved": "17%"}}}, "density_g_per_cm3": {"mean": 4.552, "standard_error": 0.051, "cells": 6}, "youngs_modulus_gpa": {"mean": 147.941, "standard_error": 3.666, "cells": 6}, "refractive_index": {"mean": 1.784, "standard_error": 0.006, "cells": 4}, "static_dielectric_constant": {"mean": 10.086, "standard_error": 0.485, "cells": 4}, "tauc_gap_ev": {"mean": 5.282, "standard_error": 0.061, "cells": 4}, "mean_coordination": {"mean": 4.832, "standard_error": 0.06, "cells": 6}, "mean_bond_length_angstrom": {"mean": 1.848, "standard_error": 0.005, "cells": 6}, "formation_energy_ev_per_atom": {"mean": -3.166, "standard_error": 0.003, "cells": 6}, "reuss_lower_bound_on_youngs_modulus_gpa": 128.33, "neighbours": {"Al": {"O": {"number": 4.665, "median_distance_angstrom": 1.815}}, "O": {"Al": {"number": 2.271, "median_distance_angstrom": 1.815}, "Ta": {"number": 0.603, "median_distance_angstrom": 1.97}}, "Ta": {"O": {"number": 5.585, "median_distance_angstrom": 1.97}}}, "spectrum": {"note": "Near and below the gap it includes the defect states that so fast a quench leaves.", "photon_energy_ev": [4.3, 4.8, 5.3, 5.8, 6.3, 6.8, 7.3, 7.8, 8.3], "epsilon_2": [0.0, 0.002, 0.046, 0.247, 0.758, 1.488, 2.049, 2.33, 2.263]}, "notes_on_the_results": {"remarks": ["HSE06's highest filled and lowest empty levels at Γ, which may be a defect's, lie 5.01, 4.69, 5.38, 4.69 eV apart in the cells. It puts the six levels on each side of the gap 1.18 eV further apart, on average, than r²SCAN does.", "Tauc's line is fitted to the cells' mean r²SCAN spectrum of independent electrons, raised by that much, where α is 30,000 to 200,000 cm⁻¹. α first reaches 10,000 cm⁻¹ at 5.55 eV and 100,000 cm⁻¹ at 6.25 eV.", "The cells' own indices are 1.776, 1.797, 1.771, 1.792, and those cells' mean density is 4.477 g/cm³."]}, "run_times": ["melt and quench on the learned potential PET-MAD-S 1.6, 4 runs (96 to 102 atoms): 2,570 to 3,603 s each on 4 vCPUs (Intel Xeon).", "r²SCAN+rVV10 relaxation in VASP, 6 runs (96 to 102 atoms): 305 to 566 s each on 16 vCPUs (AMD EPYC).", "r²SCAN response to a field in VASP, 4 runs (96 to 102 atoms): 437 to 1,234 s each on 16 vCPUs (AMD EPYC, Intel Xeon).", "r²SCAN+rVV10 force constants in VASP, 4 runs (96 to 102 atoms): 396 to 588 s each on 16 vCPUs (AMD EPYC, Intel Xeon).", "r²SCAN+rVV10 elastic constants in VASP, 6 runs (96 to 102 atoms): 636 to 931 s each on 16 vCPUs (AMD EPYC).", "HSE06 levels in VASP, 4 runs (96 to 102 atoms): 67 to 127 s each on 16 vCPUs (AMD EPYC, Intel Xeon).", "r²SCAN optical spectrum in VASP, 4 runs (96 to 102 atoms): 301 to 1,013 s each on 16 vCPUs (AMD EPYC, Intel Xeon).", "melt and quench on the learned potential PET-MAD-S 1.6 (with VASP's single points, to correct its pressure), 2 runs (102 atoms): 5,012 to 6,677 s each on 4 vCPUs (AMD EPYC)."]}